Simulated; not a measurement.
{"formula": "Rb2TcH9", "space_group": "P-62m", "property": "electric field gradients and quadrupole couplings", "method": {"name": "r²SCAN", "program": "dft", "known_error": "In our tests on 74 crystals, 83 quadrupole couplings of various elements lay typically 10% from the measured ones, and within 25% four times in five, though small ones can be far off."}, "notes": ["The gradients are for atoms at rest. Vzz is the tensor's principal value of largest size. A coupling is the size of eQVzz/h, for the isotope's tabulated quadrupole moment Q (Stone, IAEA, INDC(NDS)-0833, 2021). A site's number counts its element's sites in the structure's order.", "Our tests had no ²H.", "The remaining notes are on the crystal's structure and ground state.", "The gap in r²SCAN is typically 20 to 30% too narrow, by our tests."], "caution": "Some of these results are doubtful; see the notes after them.", "structure": {"cell": {"a": 9.925, "c": 5.768}, "sites": [["Rb", "3f", 0.4097, 0, 0], ["Rb", "3g", 0.7382, 0, 0.5], ["Tc", "1a", 0, 0, 0], ["Tc", "2d", "1/3", "2/3", 0.5], ["H", "3f", 0.8333, 0, 0], ["H", "6i", 0.1208, 0, 0.2034], ["H", "6k", 0.1513, 0.5215, 0.5], ["H", "12l", 0.2307, 0.6932, 0.2907]], "relaxed_in": "r²SCAN", "starting_structure": "a guess, made by putting other elements into another crystal's structure, and relaxing or resizing it with learned potentials"}, "values": {"sites": {"Rb1": {"Vzz_1e21_V_per_m2": 2.79, "asymmetry": 0.46, "Vzz_axis": "at right angles to c", "isotope": "87Rb", "quadrupole_coupling_size_MHz": 9.01, "highest_NQR_line_MHz": 4.66}, "Rb2": {"Vzz_1e21_V_per_m2": -2.61, "asymmetry": 0.83, "Vzz_axis": "at right angles to c", "isotope": "87Rb", "quadrupole_coupling_size_MHz": 8.41, "highest_NQR_line_MHz": 4.67}, "Tc1": {"Vzz_1e21_V_per_m2": -0.8, "asymmetry": 0.0, "isotope": "99Tc", "quadrupole_coupling_size_MHz": 2.5, "highest_NQR_line_MHz": 0.417}, "Tc2": {"Vzz_1e21_V_per_m2": 1.54, "asymmetry": 0.0, "isotope": "99Tc", "quadrupole_coupling_size_MHz": 4.8, "highest_NQR_line_MHz": 0.801}, "H1": {"Vzz_1e21_V_per_m2": 1.22, "asymmetry": 0.09, "isotope": "2H", "quadrupole_coupling_size_MHz": 0.084, "highest_NQR_line_MHz": 0.065}, "H2": {"Vzz_1e21_V_per_m2": 1.16, "asymmetry": 0.03, "isotope": "2H", "quadrupole_coupling_size_MHz": 0.08, "highest_NQR_line_MHz": 0.061}, "H3": {"Vzz_1e21_V_per_m2": 1.2, "asymmetry": 0.03, "isotope": "2H", "quadrupole_coupling_size_MHz": 0.083, "highest_NQR_line_MHz": 0.063}, "H4": {"Vzz_1e21_V_per_m2": 1.13, "asymmetry": 0.02, "isotope": "2H", "quadrupole_coupling_size_MHz": 0.078, "highest_NQR_line_MHz": 0.059}}}, "ground_state": {"method": "r²SCAN", "program": "dft", "energy_above_hull_meV_per_atom": 0, "magnetic_order": "none"}, "notes_on_the_results": {"notes": ["Where the asymmetry is near 1, Vzz's sign and axis say little."]}, "run_times": {"this_property": ["r²SCAN single point with electric field gradients (36 atoms, 112 k-points): 7 s on 16 vCPUs (Intel Xeon)."]}}